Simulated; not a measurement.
{"formula": "Mg4Se3S", "space_group": "Pmn2_1", "property": "Bader charges", "method": {"name": "r²SCAN+rVV10, with Bader's analysis of the density", "program": "our DFT code", "known_error": "In our tests on over 100 crystals, our DFT code's and VASP's mean charges of an element differed by 0.01 e in the median, and by about 0.3 e at most, in perchlorates, where our DFT code's match a calculation with all the electrons."}, "notes": ["A Bader charge is not an oxidation state: in a salt it's usually smaller, and in an alloy it also counts how the atoms share the space.", "Our own script averages the atoms' charges, and gives any maximum of the density on a bond between two like atoms of a non-metal or metalloid to those atoms.", "The remaining notes are on the crystal's structure and ground state.", "The gap in r²SCAN+rVV10 is typically 20 to 30% too narrow, by our tests."], "caution": "The crystal's structure or ground state is in some doubt; see the notes after the results.", "structure": {"cell": {"a": 8.321, "b": 7.206, "c": 6.701}, "sites": [["Mg", "2a", 0, 0.1542, 0], ["Mg", "2a", 0, 0.8302, 0.4825], ["Mg", "4b", 0.243, 0.6711, 0.0005], ["Se", "2a", 0, 0.1629, 0.6163], ["Se", "4b", 0.2492, 0.3322, 0.1168], ["S", "2a", 0, 0.8315, 0.1164]], "relaxed_in": "r²SCAN+rVV10", "starting_structure": "a calculated one from the Alexandria database"}, "values": {"mean_charges_e": {"Mg": 1.66, "Se": -1.65, "S": -1.69}, "mean_basin_volumes_Å3": {"Mg": 6.6, "Se": 44.7, "S": 40.1}}, "ground_state": {"method": "r²SCAN+rVV10", "program": "our DFT code", "energy_above_hull_meV_per_atom": 29, "magnetic_order": "none"}, "notes_on_the_results": {"notes": ["The remaining notes are on the crystal's structure and ground state.", "Learned potentials relaxed some other structures of this formula and put them higher, and DFT didn't calculate them, so one may still be lower."]}, "run_times": {"this_property": ["Our DFT code, r²SCAN+rVV10 single point with Bader charges (16 atoms, 96 k-points): 28 s on 4 vCPUs (AMD EPYC)."]}}